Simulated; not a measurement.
{"formula": "SO3", "space_group": "P2_1/c", "property": "quasiparticle band gap", "method": {"name": "G₀W₀ from r²SCAN, without phonons or spin–orbit coupling", "program": "dft", "known_error": "In our tests on 11 crystals to which it gave over 7 eV, G₀W₀ from r²SCAN missed the measured band gap by 0.45 eV on average and by up to 0.9, and was too wide in all five oxides and too narrow in three of four fluorides."}, "notes": ["Excitons absorb light below this gap: by some tens of meV in a covalent semiconductor, by up to several tenths of an eV in an oxide, and by 1 to 4 eV where molecular ions or separate groups, such as NO₂⁻ or VO₄³⁻, hold them.", "The DFT code gives the quasiparticle levels, and our own scripts extrapolate them in plane waves and k-points and interpolate them onto a denser mesh of k-points.", "Coordinates of k are in the reciprocal axes of the conventional cell."], "caution": "Some of these results are doubtful; see the notes after them.", "values": {"band_gap_eV": 9.48, "gap_type": "indirect, but nearly direct", "valence_top_at": "zone-boundary point k = (0.5, 0, 0)", "conduction_bottom_at": "Γ", "least_direct_gap_eV": 9.58, "least_direct_gap_at": "Γ", "numerical_error_eV": 0.07, "quasiparticle_weight_at_valence_top": 0.81, "quasiparticle_weight_at_conduction_bottom": 0.85, "gap_between_the_same_states_in_r²SCAN_eV": 6.16, "gap_between_the_same_states_with_bare_exchange_eV": 16.9}, "structure": {"cell": {"a": 6.062, "b": 4.03, "c": 8.85, "beta": 109.95}, "sites": [["S", "4e", 0.1807, 0.024, 0.295], ["O", "4e", 0.0029, 0.2268, 0.6645], ["O", "4e", 0.2868, 0.1961, 0.4403], ["O", "4e", 0.2977, 0.6472, 0.7059]], "relaxed_in": "r²SCAN+rVV10", "starting_structure": "a measured one from the Crystallography Open Database"}, "ground_state": {"method": "r²SCAN+rVV10", "program": "dft", "energy_above_hull_meV_per_atom": 0, "band_gap_eV": 6.12, "magnetic_order": "none"}, "notes_on_the_results": {"notes": ["G₀W₀ starts from r²SCAN without rVV10, whose gap on this structure is 6.16 eV.", "Other k-points, in another valley or along a flat band, lie so near an edge in energy that whether the gap is direct is too close to tell.", "On 40 k-points, with the screening and the empty bands cut off at 100 eV, G₀W₀'s gap is an unconverged 9.22 eV. Extrapolating the mesh, from 16 and 40 points, changes that by −0.01 eV. Extrapolating the basis, by runs with harder PAW files and cutoffs of up to 260 eV on a coarser mesh, and by a remainder that is fitted to higher cutoffs in small cells, changes it by +0.27 eV. The numerical error is about ±0.07 eV, mostly from the basis.", "The remaining notes are on the crystal's structure and ground state.", "Its volume ends 8% smaller than in the measured structure from which it began. The calculation leaves out thermal and zero-point expansion."]}, "run_times": {"this_property": ["G₀W₀@r²SCAN quasiparticle energies with their ground state, 4 runs (16 atoms): from 48 s (4 k-points, 510 bands, 100 eV screening cutoff) to 4.3 min (4 k-points, 1,026 bands, 165 eV screening cutoff) on 4 vCPUs (Intel Xeon), summing to 10 min.", "G₀W₀@r²SCAN quasiparticle energies with their ground state, 2 runs (16 atoms): 4.0 min (4 k-points, 1,983 bands, 260 eV screening cutoff) and 4.6 min (40 k-points, 510 bands, 100 eV screening cutoff) on 16 vCPUs (AMD EPYC).", "r²SCAN+rVV10 single point with band energies (16 atoms, 50 k-points, bands at 12 k-points): 29 s on 4 vCPUs (Intel Xeon).", "Together these used 3.0 vCPU-hours."]}}